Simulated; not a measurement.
{"material": "TiCo₂Ga on 4H-SiC(000-1)", "family": "contacts to silicon carbide", "design": {"semiconductor": "4H-SiC", "face": "(000-1)", "contact": "TiCo2Ga"}, "name": "TiCo₂Ga on 4H-SiC(000-1)", "semiconductor": "4H-SiC", "semiconductor_face": "(000-1)", "contact": "TiCo2Ga", "contact_structure": "relaxed from COD 1525031", "contact_space_group": "Fm-3m", "spin": "parallel moments", "terminating_element": null, "segregated_element": null, "method": "Periodic cells of alternating semiconductor and contact, each with two interfaces and its own orientation of the contact, which takes the strain. The learned potential PET-MAD chose each cell's endings and arrangement. Our DFT code then relaxed all but the semiconductor's middle in r²SCAN (PAW, 480 eV). A barrier joins r²SCAN's Fermi level to the bulk's HSE06 band edges through the electrostatic potential in that middle, with spin–orbit coupling in the valence edge. It is the named face's, and the interface energy is the mean of that face's and the opposite one's. The interface energy is against the bulk semiconductor and the strained contact, whose strain energy is the learned potential's, at the chemical potentials given, which are in the middle of any range that is left free, and against the pure element for any added atoms. That with no reservoir has each cell at the potentials that favour it least, of those that the two crystals allow. A relaxation has settled once its forces are under 0.12 eV/Å and the next step promises under 0.03 eV, or once they are under 0.35 eV/Å and two steps have gained under 0.03 eV.", "check_against_measurements": {"summary": "This method failed its comparison with measurements on such contacts. Against 8 published barriers of cleanly laid or reacted contacts on bare 6H-SiC, it was 0.39 eV off (root mean square), and 0.18 eV too high on average. Seven more, on oxygen-covered 3C-SiC, were 0.71 eV too low. Over all 15, the difference between two contacts was 0.51 eV off, which is worse than the 0.41 eV of predicting none, and had the right sign in only 12 of 23 pairs that differ by 0.2 eV or more. Most compounds, and interface energies, are unchecked. The calculated gaps are 0.11 to 0.14 eV under the measured ones in Hara's thesis (Kyoto University). So these values are this method's, and aren't known to be a real contact's.", "properties": {}}, "notes": ["with one cell, the barrier is that of the arrangement found, and another search could give a different one", "on this polar face the barrier is rough, as the potential's slope in the semiconductor's middle is followed in a straight line to the face", "every interface is clean and at 0 K; the search lets the outer 3 to 4 Å of each crystal mix, which for a reactive metal can take up most or all of the contact, as that may be only 11 Å thick", "the search is short and can miss the lowest arrangement, and the barriers have no image lowering or band bending", "the k-mesh is shifted to leave out the zone's centre, so states at a band's very edge aren't sampled; a negative barrier means that the Fermi level lies in the band, and its size is rough", "VASP supplied the band edges' small steps from the k-mesh to the true extrema, and the spin–orbit shift", "the learned potential has no spin; in r²SCAN the moments were set parallel and no other order was tried, though the real crystal may be antiferromagnetic or nonmagnetic", "the search could add or remove outer atoms, so the element that meets the contact needn't be the one that usually ends this face"], "caution": "Some of these results are doubtful; see the notes after them.", "electron_barrier_eV": 1.79, "hole_barrier_eV": 1.34, "hse06_band_gap_eV": 3.14, "interface_energy_J_per_m2": 2.33, "interface_energy_with_no_reservoir_J_per_m2": 3.1, "values_are": "means over the cells", "cells_without_a_result": 0, "barrier_standard_error_eV": 0.27, "barrier_standard_error_is": "from the 0.27 eV by which such a contact's cells usually scatter", "chemical_potentials_against_the_elements_eV": {"Si": -0.36, "C": -0.36, "Ti": -0.68, "Co": -0.34, "Ga": -0.68}, "cells": [{"contact_face": "(111)", "contact_strains_percent": [-0.7, -0.7], "area_angstrom2": 57.4, "formula": "C56Co31Ga12Si63Ti16", "electron_barrier_eV": 1.79, "hole_barrier_eV": 1.34, "interface_energy_J_per_m2": 2.33, "rough_electron_barrier_at_the_opposite_face_eV": 1.04, "k_mesh": [4, 4, 1], "largest_force_eV_per_angstrom": 0.323, "relaxation_settled": false, "thickest_mixed_layer_angstrom": 0.0, "contact_atoms": 59, "contact_atoms_over_3.6_angstrom_from_the_semiconductors": 36, "structure_from_the_learned_potential": {"lattice_angstrom": [[6.152, 5.327, 0.0], [-7.689, 2.664, 0.0], [2.299, -1.33, 34.474]], "species": ["Ga", "Ga", "Ga", "Ga", "Co", "Co", "Co", "Co", "Ti", "Ti", "Ti", "Ti", "Co", "Co", "Co", "Si", "Si", "Si", "Si", "Si", "Si", "Si", "C", "C", "C", "C", "C", "C", "C", "Si", "Si", "Si", "Si", "Si", "Si", "Si", "C", "C", "C", "C", "C", "C", "C", "Si", "Si", "Si", "Si", "Si", "Si", "Si", "C", "C", "C", "C", "C", "C", "C", "Si", "Si", "Si", "Si", "Si", "Si", "Si", "C", "C", "C", "C", "C", "C", "C", "Si", "Si", "Si", "Si", "Si", "Si", "Si", "C", "C", "C", "C", "C", "C", "C", "Si", "Si", "Si", "Si", "Si", "Si", "Si", "C", "C", "C", "C", "C", "C", "C", "Si", "Si", "Si", "Si", "Si", "Si", "Si", "C", "C", "C", "C", "C", "C", "C", "Si", "Si", "Si", "Si", "Si", "Si", "Si", "C", "C", "C", "C", "C", "C", "C", "Si", "Si", "Si", "Si", "Si", "Si", "Si", "Co", "Co", "Co", "Co", "Ti", "Ti", "Ti", "Ti", "Co", "Co", "Co", "Co", "Ga", "Ga", "Ga", "Ga", "Co", "Co", "Co", "Co", "Ti", "Ti", "Ti", "Ti", "Co", "Co", "Co", "Co", "Ga", "Ga", "Ga", "Ga", "Co", "Co", "Co", "Co", "Ti", "Ti", "Ti", "Ti", "Co", "Co", "Co", "Co"], "cartesian_positions_angstrom": [[-1.534, 2.665, -14.356], [-5.356, 4.048, -14.265], [-2.358, 6.656, -14.268], [1.573, 5.285, -14.267], [0.021, 0.893, -13.531], [-3.847, 2.204, -13.53], [-0.78, 4.902, -13.529], [3.077, 3.557, -13.304], [0.002, 7.106, -12.781], [-2.976, 4.113, -12.502], [4.088, 6.025, -12.499], [0.434, 3.194, -12.503], [-5.606, 3.957, -11.91], [-2.158, 6.491, -11.913], [1.611, 5.544, -11.911], [-1.538, 2.668, -10.46], [0.007, 0.068, -10.458], [-4.56, 2.63, -10.455], [-0.058, 5.302, -10.455], [-3.159, 5.391, -10.277], [3.066, 5.229, -10.276], [1.632, 2.709, -10.274], [-0.002, 3.534, -9.806], [-3.057, 3.563, -9.806], [-1.553, 0.903, -9.808], [-6.127, 3.544, -9.791], [-1.54, 6.244, -9.793], [1.516, 6.203, -9.792], [3.076, 3.555, -9.554], [-0.004, 3.551, -7.884], [-3.071, 3.553, -7.885], [-1.538, 0.895, -7.886], [-1.543, 6.236, -7.889], [1.525, 6.204, -7.888], [-6.132, 3.55, -7.888], [3.076, 3.554, -7.738], [-1.538, 4.449, -7.282], [0.006, 1.775, -7.282], [-3.081, 1.775, -7.282], [0.0, 7.105, -7.274], [4.629, 4.458, -7.231], [1.516, 4.447, -7.23], [-4.607, 4.421, -7.23], [0.001, 1.778, -5.362], [1.526, 4.447, -5.338], [-4.612, 4.428, -5.337], [4.625, 4.45, -5.338], [-3.076, 1.777, -5.362], [-1.538, 4.443, -5.362], [0.0, 7.105, -5.36], [-6.156, 3.55, -4.727], [3.076, 3.553, -4.729], [-3.071, 3.55, -4.728], [-1.533, 6.214, -4.727], [-1.537, 0.896, -4.728], [-0.005, 3.551, -4.728], [1.538, 6.223, -4.727], [-6.152, 3.552, -2.832], [3.076, 3.552, -2.832], [-3.076, 3.552, -2.832], [-1.538, 6.215, -2.832], [-1.538, 0.888, -2.832], [0.0, 3.552, -2.832], [1.538, 6.215, -2.832], [-4.614, 2.664, -2.209], [-3.076, 5.327, -2.209], [-1.538, 2.664, -2.209], [0.0, 5.327, -2.209], [0.0, 0.0, -2.209], [1.538, 2.664, -2.209], [3.076, 5.327, -2.209], [-4.614, 2.664, -0.315], [-3.076, 5.327, -0.315], [-1.538, 2.664, -0.315], [0.0, 5.327, -0.315], [0.0, 0.0, -0.315], [1.538, 2.664, -0.315], [3.076, 5.327, -0.315], [-6.152, 3.552, 0.315], [3.076, 3.552, 0.315], [-3.076, 3.552, 0.315], [-1.538, 6.215, 0.315], [-1.538, 0.888, 0.315], [0.0, 3.552, 0.315], [1.538, 6.215, 0.315], [-6.152, 3.552, 2.203], [3.076, 3.552, 2.203], [-3.076, 3.552, 2.203], [-1.538, 6.215, 2.203], [-1.538, 0.888, 2.203], [0.0, 3.552, 2.203], [1.538, 6.215, 2.203], [0.0, 1.776, 2.826], [1.538, 4.44, 2.826], [-4.614, 4.44, 2.826], [4.614, 4.44, 2.826], [-3.076, 1.776, 2.826], [-1.538, 4.44, 2.826], [0.0, 7.103, 2.826], [-0.011, 1.787, 4.728], [1.527, 4.439, 4.727], [-4.614, 4.439, 4.695], [4.629, 4.443, 4.728], [-3.08, 1.759, 4.728], [-1.533, 4.449, 4.726], [0.006, 7.094, 4.726], [-6.157, 3.552, 5.308], [3.078, 3.554, 5.307], [-3.074, 3.546, 5.308], [-1.521, 6.22, 5.396], [-1.538, 0.887, 5.381], [-0.014, 3.563, 5.397], [1.534, 6.197, 5.397], [-3.074, 3.542, 7.167], [3.08, 3.555, 7.166], [-6.159, 3.551, 7.167], [-1.538, 0.884, 7.289], [-1.507, 6.226, 7.324], [1.534, 6.18, 7.324], [-0.027, 3.57, 7.324], [1.556, 2.666, 7.763], [-3.082, 5.306, 7.763], [-4.628, 2.674, 7.763], [-1.584, 2.666, 7.906], [3.093, 5.282, 7.905], [0.028, 0.033, 7.905], [-0.0, 5.325, 8.056], [-4.449, 2.829, 9.602], [-3.301, 5.384, 9.602], [1.599, 2.436, 9.604], [0.271, 0.484, 9.773], [-2.096, 2.654, 9.776], [3.365, 4.849, 9.776], [-0.0, 5.326, 10.108], [-1.537, 0.889, 11.13], [-2.048, 4.615, 11.161], [-5.745, 2.129, 11.158], [1.638, 3.907, 11.162], [-4.611, 4.442, 11.789], [2.268, 6.025, 11.801], [-1.738, 6.945, 11.806], [-0.536, 3.017, 11.808], [-0.001, 5.329, 12.725], [-2.993, 2.717, 12.75], [0.774, 1.238, 12.743], [3.759, 4.04, 12.75], [-1.539, 0.888, 13.544], [-2.316, 4.889, 13.558], [-5.373, 2.226, 13.549], [1.538, 3.543, 13.552], [-4.613, 4.441, 14.349], [-0.742, 3.104, 14.379], [-1.558, 7.081, 14.377], [2.296, 5.801, 14.371], [0.768, 1.32, 15.183], [-3.065, 2.674, 15.194], [3.834, 4.001, 15.193], [-0.005, 5.328, 15.194], [-2.309, 4.884, 16.058], [1.536, 3.547, 16.033], [-5.388, 2.228, 16.032], [-1.532, 0.89, 16.03], [-4.608, 4.444, 16.871], [-0.773, 3.114, 16.877], [-1.542, 7.095, 16.876], [2.304, 5.776, 16.837], [0.769, 1.331, 17.662], [-3.075, 2.674, 17.702], [3.846, 3.994, 17.702], [-0.007, 5.328, 17.702], [-1.548, 0.886, 18.522], [-5.378, 2.218, 18.522], [1.534, 3.562, 18.522], [-2.31, 4.886, 18.598], [-4.62, 4.446, 19.398], [-0.773, 3.107, 19.399], [-1.538, 7.106, 19.399], [2.305, 5.776, 19.284]]}, "structure_relaxed_in_r2scan": {"lattice_angstrom": [[6.152, 5.327, 0.0], [-7.689, 2.664, 0.0], [2.292, -1.324, 34.513]], "species": ["Ga", "Ga", "Ga", "Ga", "Co", "Co", "Co", "Co", "Ti", "Ti", "Ti", "Ti", "Co", "Co", "Co", "Si", "Si", "Si", "Si", "Si", "Si", "Si", "C", "C", "C", "C", "C", "C", "C", "Si", "Si", "Si", "Si", "Si", "Si", "Si", "C", "C", "C", "C", "C", "C", "C", "Si", "Si", "Si", "Si", "Si", "Si", "Si", "C", "C", "C", "C", "C", "C", "C", "Si", "Si", "Si", "Si", "Si", "Si", "Si", "C", "C", "C", "C", "C", "C", "C", "Si", "Si", "Si", "Si", "Si", "Si", "Si", "C", "C", "C", "C", "C", "C", "C", "Si", "Si", "Si", "Si", "Si", "Si", "Si", "C", "C", "C", "C", "C", "C", "C", "Si", "Si", "Si", "Si", "Si", "Si", "Si", "C", "C", "C", "C", "C", "C", "C", "Si", "Si", "Si", "Si", "Si", "Si", "Si", "C", "C", "C", "C", "C", "C", "C", "Si", "Si", "Si", "Si", "Si", "Si", "Si", "Co", "Co", "Co", "Co", "Ti", "Ti", "Ti", "Ti", "Co", "Co", "Co", "Co", "Ga", "Ga", "Ga", "Ga", "Co", "Co", "Co", "Co", "Ti", "Ti", "Ti", "Ti", "Co", "Co", "Co", "Co", "Ga", "Ga", "Ga", "Ga", "Co", "Co", "Co", "Co", "Ti", "Ti", "Ti", "Ti", "Co", "Co", "Co", "Co"], "cartesian_positions_angstrom": [[-1.534, 2.665, -14.38], [-5.361, 4.044, -14.262], [-2.349, 6.656, -14.261], [1.572, 5.29, -14.261], [0.007, 0.897, -13.516], [-3.841, 2.212, -13.53], [-0.777, 4.89, -13.514], [3.082, 3.555, -13.148], [0.002, 7.112, -12.789], [-2.95, 4.056, -12.5], [4.099, 6.078, -12.502], [0.387, 3.188, -12.502], [-5.64, 3.904, -11.874], [-2.083, 6.469, -11.871], [1.598, 5.622, -11.871], [-1.537, 2.663, -10.447], [0.012, 0.077, -10.462], [-4.551, 2.612, -10.46], [-0.076, 5.3, -10.466], [-3.179, 5.378, -10.295], [3.08, 5.214, -10.29], [1.634, 2.722, -10.29], [-0.005, 3.536, -9.802], [-3.058, 3.554, -9.8], [-1.549, 0.9, -9.799], [-6.125, 3.555, -9.787], [-1.557, 6.235, -9.786], [1.527, 6.189, -9.786], [3.075, 3.551, -9.549], [-0.001, 3.548, -7.886], [-3.072, 3.551, -7.885], [-1.54, 0.89, -7.885], [-1.546, 6.235, -7.896], [1.523, 6.198, -7.895], [-6.131, 3.547, -7.895], [3.076, 3.551, -7.742], [-1.538, 4.447, -7.278], [0.007, 1.771, -7.278], [-3.084, 1.771, -7.277], [-0.001, 7.103, -7.273], [4.626, 4.455, -7.224], [1.517, 4.442, -7.224], [-4.606, 4.42, -7.224], [0.002, 1.775, -5.363], [1.525, 4.444, -5.339], [-4.612, 4.426, -5.339], [4.624, 4.448, -5.339], [-3.078, 1.774, -5.362], [-1.538, 4.442, -5.363], [-0.0, 7.103, -5.363], [-6.155, 3.549, -4.725], [3.075, 3.551, -4.726], [-3.071, 3.548, -4.726], [-1.534, 6.214, -4.725], [-1.538, 0.894, -4.726], [-0.006, 3.549, -4.726], [1.536, 6.22, -4.725], [-6.152, 3.552, -2.832], [3.076, 3.552, -2.832], [-3.076, 3.552, -2.832], [-1.538, 6.215, -2.832], [-1.538, 0.888, -2.832], [0.0, 3.552, -2.832], [1.538, 6.215, -2.832], [-4.614, 2.664, -2.209], [-3.076, 5.327, -2.209], [-1.538, 2.664, -2.209], [0.0, 5.327, -2.209], [0.0, 0.0, -2.209], [1.538, 2.664, -2.209], [3.076, 5.327, -2.209], [-4.614, 2.664, -0.315], [-3.076, 5.327, -0.315], [-1.538, 2.664, -0.315], [0.0, 5.327, -0.315], [0.0, 0.0, -0.315], [1.538, 2.664, -0.315], [3.076, 5.327, -0.315], [-6.152, 3.552, 0.315], [3.076, 3.552, 0.315], [-3.076, 3.552, 0.315], [-1.538, 6.215, 0.315], [-1.538, 0.888, 0.315], [0.0, 3.552, 0.315], [1.538, 6.215, 0.315], [-6.152, 3.552, 2.203], [3.076, 3.552, 2.203], [-3.076, 3.552, 2.203], [-1.538, 6.215, 2.203], [-1.538, 0.888, 2.203], [0.0, 3.552, 2.203], [1.538, 6.215, 2.203], [0.0, 1.776, 2.826], [1.538, 4.44, 2.826], [-4.614, 4.44, 2.826], [4.614, 4.44, 2.826], [-3.076, 1.776, 2.826], [-1.538, 4.44, 2.826], [0.0, 7.103, 2.826], [-0.01, 1.786, 4.729], [1.528, 4.438, 4.727], [-4.614, 4.439, 4.698], [4.629, 4.442, 4.729], [-3.08, 1.761, 4.729], [-1.532, 4.447, 4.727], [0.006, 7.093, 4.727], [-6.156, 3.551, 5.303], [3.079, 3.554, 5.305], [-3.075, 3.547, 5.304], [-1.522, 6.218, 5.392], [-1.538, 0.886, 5.374], [-0.011, 3.562, 5.391], [1.536, 6.197, 5.392], [-3.073, 3.542, 7.162], [3.08, 3.557, 7.164], [-6.161, 3.548, 7.162], [-1.538, 0.886, 7.283], [-1.509, 6.224, 7.322], [1.533, 6.181, 7.323], [-0.024, 3.57, 7.321], [1.56, 2.658, 7.766], [-3.09, 5.308, 7.769], [-4.624, 2.681, 7.764], [-1.584, 2.668, 7.899], [3.096, 5.281, 7.904], [0.026, 0.034, 7.898], [0.0, 5.325, 8.05], [-4.44, 2.827, 9.602], [-3.308, 5.365, 9.607], [1.595, 2.425, 9.603], [0.262, 0.464, 9.767], [-2.078, 2.666, 9.769], [3.346, 4.868, 9.778], [0.006, 5.332, 10.101], [-1.546, 0.891, 11.098], [-2.044, 4.625, 11.151], [-5.738, 2.138, 11.145], [1.649, 3.892, 11.147], [-4.612, 4.448, 11.818], [2.242, 6.032, 11.794], [-1.75, 6.917, 11.78], [-0.51, 3.028, 11.793], [0.004, 5.333, 12.733], [-2.999, 2.724, 12.698], [0.782, 1.245, 12.676], [3.76, 4.044, 12.714], [-1.537, 0.899, 13.529], [-2.315, 4.895, 13.582], [-5.372, 2.23, 13.56], [1.536, 3.551, 13.565], [-4.614, 4.45, 14.337], [-0.753, 3.119, 14.349], [-1.552, 7.095, 14.344], [2.303, 5.798, 14.359], [0.764, 1.331, 15.173], [-3.067, 2.683, 15.203], [3.841, 4.006, 15.206], [-0.007, 5.335, 15.224], [-2.311, 4.89, 16.112], [1.538, 3.55, 16.043], [-5.392, 2.239, 16.043], [-1.526, 0.897, 16.012], [-4.613, 4.446, 16.895], [-0.776, 3.12, 16.892], [-1.545, 7.106, 16.892], [2.307, 5.783, 16.848], [0.762, 1.34, 17.688], [-3.081, 2.682, 17.748], [3.84, 3.995, 17.752], [-0.011, 5.335, 17.758], [-1.546, 0.895, 18.529], [-5.388, 2.229, 18.537], [1.532, 3.561, 18.537], [-2.315, 4.892, 18.655], [-4.627, 4.448, 19.476], [-0.774, 3.115, 19.471], [-1.548, 7.115, 19.469], [2.303, 5.782, 19.305]]}}], "notes_on_the_results": {"notes": ["the relaxation of cell 1 stopped before it had settled, so those values aren't a fully relaxed interface's", "the search could add or remove atoms at the chemical potentials given, as if from a reservoir, and the interface energy includes what that gained; had the two crystals been their only source, with pure elements left over, the same cells would give 3.10 J/m², or less if those elements reacted in turn"]}, "run_times": ["structure search with the learned potential PET-MAD (178 atoms): 703 s on 16 vCPUs (Intel Xeon).", "r²SCAN relaxation in our DFT code (178 atoms): 5,130 s on 16 vCPUs (Intel Xeon).", "r²SCAN single point in our DFT code (178 atoms): 8,690 s on 16 vCPUs (Intel Xeon)."]}